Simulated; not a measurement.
{"formula": "Mg4ZnO4(OH)2", "space_group": "P-3m1", "property": "Bader charges", "method": {"name": "r²SCAN+rVV10, with Bader's analysis of the density", "program": "our DFT code", "known_error": "In our tests on over 100 crystals, our DFT code's and VASP's mean charges of an element differed by 0.01 e in the median, and by about 0.3 e at most, in perchlorates, where our DFT code's match a calculation with all the electrons."}, "notes": ["Sites are numbered by element in the order of the structure's list, and are given only where an element's atoms differ by 0.05 e or more.", "A Bader charge is not an oxidation state: in a salt it's usually smaller, and in an alloy it also counts how the atoms share the space.", "Our own script averages the atoms' charges, and gives any maximum of the density on a bond between two like atoms of a non-metal or metalloid to those atoms.", "The remaining notes are on the crystal's structure and ground state.", "The gap in r²SCAN+rVV10 is typically 20 to 30% too narrow, by our tests."], "values": {"mean_charges_e": {"Mg": 1.75, "Zn": 1.31, "O": -1.57, "H": 0.56}, "charges_of_unlike_sites_e": {"O1": -1.73, "O2": -1.45, "O3": -1.53}, "mean_basin_volumes_Å3": {"Mg": 4.5, "Zn": 8.5, "O": 13.9, "H": 2.2}}, "structure": {"cell": {"a": 3.012, "c": 14.555}, "sites": [["Mg", "2d", "1/3", "2/3", 0.1664], ["Mg", "2d", "1/3", "2/3", 0.6674], ["Zn", "1a", 0, 0, 0], ["O", "2c", 0, 0, 0.2493], ["O", "2d", "1/3", "2/3", 0.4054], ["O", "2d", "1/3", "2/3", 0.9146], ["H", "2d", "1/3", "2/3", 0.4712]], "relaxed_in": "r²SCAN+rVV10", "starting_structure": "a calculated one, made by putting other elements into a structure from the Materials Project or the Crystallography Open Database and relaxing it with the learned potential PET-OMat"}, "ground_state": {"method": "r²SCAN+rVV10", "program": "our DFT code", "energy_above_hull_meV_per_atom": 27, "magnetic_order": "none"}, "run_times": {"this_property": ["Our DFT code, r²SCAN+rVV10 single point with Bader charges (13 atoms, 432 k-points): 18 s on 4 vCPUs (Intel Xeon)."]}}